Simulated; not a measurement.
{"material": "amorphous SiO₂/largely crystalline HfO₂ with an oxide layer of 75% Ra and 25% Dy", "family": "dipole layers between amorphous silica and largely crystalline hafnia", "design": {"dopant": "Ra", "codopant": "Dy", "share": 25}, "added_cations_1e14_per_cm2": {"Dy": 1.81, "Ra": 5.44}, "method": "Learned potentials made this structure. NEP89 quenched the two films, and PET-MAD relaxed them, and then, with every mass set to 25 u, melted the middle of the stack at 5000 K, held it at 3200 K for 4.5 ps, cooled it to 1400 K in 9 ps and then to 100 K, and relaxed it. r²SCAN in our DFT code at 500 eV (PAW, Γ point, dipole correction) then relaxed it for up to 12 steps, towards 0.12 eV/Å. Atoms tagged 0 stayed where the potentials put them, and those tagged 2 moved as one body. The undoped stacks' and crystalline oxides' values were calculated beforehand in our DFT code, with the same PAW files. A threshold shift is the vacuum step of a blank, which is the same stack with a layer of HfO₂, less this stack's. The learned potential is poor for open 4f shells, so it melted Y in place of Dy, and only the DFT relaxation tells the two apart. There Dy is trivalent, with its 4f electrons held in the core, so their levels are left out of the gap.", "check_against_measurements": "This method missed its check: for six elements, differences between mean shifts were 0.32 V off, where 0.25 was allowed and predicting no change gives 0.44. That supports a large change's direction, and not its size. The other quantities are unchecked. Measured with Dy alone, in other stacks: about −0.25 V from a 1 nm cap, of which an unknown share reached the interface (Van Elshocht et al., Journal of Vacuum Science and Technology B 27, 209, 2009). No measured shift was compared for Ra.", "limits": "There is no silicon channel, gate metal or fixed charge, and the layer was put at the interface by hand. The potentials have no explicit long-range electrostatics. PET-MAD's energies favour large dipoles more than r²SCAN's do, so it probably exaggerates differences between layers. The slab's free faces can set its gap. The melt's height is fixed by an assumed volume for each oxide, which the added thickness mostly repeats.", "note": "This is one small glass. Its step scatters from glass to glass by 0.6 to 1.2 V, depending on the layer, so only the mean of many is a prediction. A state's shares are as our DFT code divides it among the atoms, and another division would give other shares.", "caution": "Some of these results are doubtful; see the notes after them.", "zero_of_the_shifts": "The blank only adds HfO₂ to HfO₂, which should shift nothing, yet its vacuum step lies 0.26 ± 0.05 V from that of the stack with no layer, for an unknown cause. So the zero of these shifts is unsure by about that much, and those from the blank were mostly more negative than the measured ones.", "threshold_shift_of_all_cells_V": {"mean": -1.025, "standard_error": 0.08, "cells": 124, "mean_from_the_stack_with_no_layer": -0.768}, "r2SCAN": {"vacuum_step_hafnia_less_silica_eV": 0.785, "slab_gap_eV": 2.877, "highest_filled_state_shares": {"O": 0.95, "Si": 0.0, "Hf": 0.02, "Ra": 0.02, "Dy": 0.01}, "lowest_empty_state_shares": {"O": 0.64, "Si": 0.34, "Hf": 0.0, "Ra": 0.0, "Dy": 0.01}, "threshold_shift_V": -2.393, "largest_force_left_eV_per_angstrom": 0.433, "dopants": {"Dy": {"effective_coordination_number": 4.56, "oxygen_bond_angstrom": 2.203, "share_of_its_oxygens_on_Si": 0.8, "share_of_its_oxygens_on_Hf": 0.2}, "Ra": {"effective_coordination_number": 5.74, "oxygen_bond_angstrom": 2.798, "share_of_its_oxygens_on_Si": 0.21, "share_of_its_oxygens_on_Hf": 0.79}}, "Si_O_Si_bridges": 43, "oxygens_on_one_Si": 9, "O_O_bonds": 0}, "structure_from_the_learned_potentials": {"cell_angstrom": [10.5, 10.5, 30.0], "elements": "O O O Si O Si O Si O O O Si Si O Si O Si O O Si O O O Si Si O O O Si Si O Si O Si O Si O Si O Si O O Si O Si O O O O Si O O O O O O O O O O Si O Si O Si O O O O O Si O Hf Hf O Hf O O O O O O Hf O Hf Hf O Hf O Hf O O O O O Hf Hf Hf O O Hf O Hf O O O O Hf Hf O O O Hf O O O Hf O O Hf O O O Hf O O O O O O Hf O Hf O O O Hf O O Hf O O Hf O O O Ra Ra Dy O O O O Ra Ra Ra O O Dy Ra O", "tags": "11101001101000111110100100000011100101010110010010110101001111001000111022211212212212111122111211121212112121212212112221222121211121221212122111111111111111111", "positions_angstrom": [[2.607, 5.739, 10.017], [3.337, 0.985, 14.328], [5.685, 2.003, 11.195], [3.048, 6.274, 8.544], [5.926, 5.92, 9.948], [3.704, 4.766, 6.079], [3.866, 1.414, 7.589], [3.19, 2.112, 13.232], [5.206, 10.042, 12.16], [5.513, 8.206, 5.464], [8.045, 4.35, 9.999], [8.765, 9.824, 6.397], [5.03, 0.634, 8.406], [2.208, 0.648, 5.64], [4.638, 0.743, 11.259], [1.861, 3.018, 13.41], [5.657, 7.297, 9.13], [8.035, 9.408, 14.944], [8.904, 1.753, 9.764], [8.962, 6.721, 6.588], [8.142, 6.533, 11.417], [8.94, 5.704, 7.868], [10.147, 10.12, 5.552], [2.076, 6.162, 11.523], [7.987, 1.631, 8.384], [7.657, 6.452, 5.618], [0.04, 3.918, 9.025], [5.44, 9.821, 7.515], [5.764, 9.775, 5.908], [8.961, 4.293, 8.664], [5.764, 7.647, 12.936], [6.218, 8.747, 11.873], [0.844, 1.357, 9.101], [3.611, 1.467, 5.989], [2.461, 5.691, 5.476], [7.166, 5.426, 10.861], [8.666, 0.412, 7.587], [8.616, 2.463, 13.961], [1.766, 6.825, 7.723], [0.306, 10.381, 8.884], [6.324, 6.992, 7.662], [6.332, 4.582, 12.061], [0.606, 3.606, 12.549], [6.371, 1.542, 8.456], [6.106, 6.777, 6.056], [8.34, 2.971, 15.453], [8.414, 3.063, 7.734], [5.112, 5.533, 5.653], [4.406, 0.184, 9.787], [1.471, 6.856, 6.114], [6.17, 8.432, 10.229], [9.997, 9.521, 9.856], [4.819, 0.511, 5.312], [0.874, 5.078, 12.0], [8.879, 8.308, 6.993], [4.543, 3.172, 13.26], [3.632, 4.993, 7.7], [3.628, 3.132, 5.666], [3.225, 6.09, 12.627], [9.705, 3.545, 13.386], [8.657, 9.851, 13.564], [10.028, 9.057, 13.236], [1.202, 9.896, 6.059], [1.726, 8.403, 5.579], [5.955, 3.031, 12.399], [1.096, 9.805, 7.663], [4.09, 7.516, 8.743], [7.354, 10.024, 5.58], [7.136, 2.482, 13.297], [0.395, 2.554, 11.34], [10.411, 2.473, 9.837], [10.402, 6.494, 5.846], [4.202, 9.48, 24.254], [9.459, 9.475, 24.266], [5.349, 0.727, 24.688], [4.187, 0.083, 21.159], [9.117, 3.378, 18.237], [0.422, 2.475, 22.869], [9.418, 4.833, 20.335], [5.674, 5.979, 22.869], [5.345, 4.23, 24.683], [4.166, 6.72, 17.624], [4.198, 5.977, 24.253], [8.205, 2.475, 22.683], [5.722, 3.499, 19.72], [1.54, 0.727, 23.151], [7.167, 4.058, 20.968], [5.81, 5.636, 17.249], [6.016, 3.64, 17.633], [7.782, 6.056, 20.049], [0.425, 9.477, 22.87], [8.2, 5.979, 22.682], [4.503, 1.671, 19.755], [9.592, 1.064, 17.22], [7.424, 9.409, 18.803], [1.534, 7.726, 23.147], [2.53, 2.853, 20.296], [2.387, 5.752, 16.917], [6.229, 0.813, 17.04], [2.908, 0.732, 24.626], [0.504, 6.101, 20.415], [0.102, 7.722, 24.681], [7.962, 2.078, 17.217], [5.344, 7.728, 24.684], [4.007, 4.952, 15.761], [9.226, 0.522, 20.5], [8.163, 0.728, 24.644], [6.063, 0.264, 18.965], [4.199, 2.477, 24.255], [1.492, 4.406, 21.07], [2.948, 5.974, 22.664], [2.283, 0.782, 20.95], [1.536, 4.225, 23.148], [2.953, 9.488, 22.666], [1.518, 7.176, 15.957], [5.68, 9.48, 22.874], [9.023, 2.656, 20.272], [7.729, 6.274, 17.999], [2.905, 4.228, 24.622], [9.456, 2.473, 24.265], [0.42, 5.974, 22.865], [0.47, 2.326, 19.669], [8.159, 7.728, 24.639], [6.79, 4.228, 23.165], [0.102, 4.224, 24.683], [4.09, 4.084, 20.609], [2.952, 2.475, 22.665], [6.4, 6.316, 15.454], [2.906, 7.729, 24.616], [1.437, 6.188, 18.701], [8.242, 9.254, 20.6], [6.862, 7.695, 21.036], [9.454, 5.973, 24.264], [5.888, 5.52, 19.383], [8.158, 4.226, 24.639], [8.208, 9.485, 22.683], [0.611, 2.625, 17.623], [0.106, 0.724, 24.686], [6.369, 0.32, 21.05], [6.794, 0.728, 23.168], [7.276, 1.96, 19.255], [5.679, 2.477, 22.875], [6.789, 7.728, 23.166], [1.503, 7.715, 21.079], [1.708, 1.02, 17.088], [9.372, 7.592, 20.15], [5.796, 8.89, 15.609], [1.448, 9.646, 14.942], [9.743, 7.989, 11.37], [3.245, 1.374, 11.78], [7.726, 9.4, 12.223], [2.49, 3.383, 18.381], [9.117, 0.949, 13.647], [3.974, 2.344, 16.477], [3.973, 6.832, 20.34], [9.383, 5.918, 15.997], [4.432, 9.537, 19.583], [0.954, 4.266, 16.448], [4.903, 5.7, 13.816], [0.828, 9.898, 19.141], [1.289, 7.551, 11.431]]}, "structure_after_r2SCAN": {"cell_angstrom": [10.5, 10.5, 30.0], "elements": "O O O Si O Si O Si O O O Si Si O Si O Si O O Si O O O Si Si O O O Si Si O Si O Si O Si O Si O Si O O Si O Si O O O O Si O O O O O O O O O O Si O Si O Si O O O O O Si O Hf Hf O Hf O O O O O O Hf O Hf Hf O Hf O Hf O O O O O Hf Hf Hf O O Hf O Hf O O O O Hf Hf O O O Hf O O O Hf O O Hf O O O Hf O O O O O O Hf O Hf O O O Hf O O Hf O O Hf O O O Ra Ra Dy O O O O Ra Ra Ra O O Dy Ra O", "tags": "11101001101000111110100100000011100101010110010010110101001111001000111022211212212212111122111211121212112121212212112221222121211121221212122111111111111111111", "positions_angstrom": [[2.586, 5.718, 9.978], [3.523, 1.01, 14.55], [5.541, 2.21, 11.014], [3.048, 6.274, 8.544], [5.983, 5.997, 9.971], [3.704, 4.766, 6.079], [3.866, 1.414, 7.589], [3.36, 2.04, 13.366], [5.428, 10.237, 12.062], [5.513, 8.206, 5.464], [8.038, 4.369, 9.986], [8.765, 9.824, 6.397], [5.03, 0.634, 8.406], [2.208, 0.648, 5.64], [4.665, 0.845, 11.209], [1.968, 2.88, 13.481], [5.672, 7.345, 9.137], [7.54, 9.647, 14.84], [8.942, 1.744, 9.743], [8.962, 6.721, 6.588], [8.252, 6.563, 11.392], [8.94, 5.704, 7.868], [10.147, 10.12, 5.552], [2.185, 6.073, 11.553], [7.987, 1.631, 8.384], [7.657, 6.452, 5.618], [0.04, 3.918, 9.025], [5.44, 9.821, 7.515], [5.764, 9.775, 5.908], [8.961, 4.293, 8.664], [5.786, 7.781, 12.775], [6.33, 8.881, 11.782], [0.922, 1.402, 9.088], [3.611, 1.467, 5.989], [2.461, 5.691, 5.476], [7.224, 5.48, 10.876], [8.666, 0.412, 7.587], [8.59, 2.478, 13.873], [1.766, 6.825, 7.723], [0.522, 10.376, 9.002], [6.324, 6.992, 7.662], [6.388, 4.66, 12.076], [0.729, 3.499, 12.615], [6.371, 1.542, 8.456], [6.106, 6.777, 6.056], [7.904, 3.152, 15.163], [8.414, 3.063, 7.734], [5.112, 5.533, 5.653], [4.34, 0.22, 9.768], [1.471, 6.856, 6.114], [6.232, 8.54, 10.129], [10.317, 9.526, 10.054], [4.819, 0.511, 5.312], [1.04, 4.946, 12.042], [8.879, 8.308, 6.993], [4.726, 3.071, 13.322], [3.632, 4.993, 7.7], [3.628, 3.132, 5.666], [3.448, 5.959, 12.492], [9.863, 3.451, 13.489], [8.513, 9.879, 13.658], [9.833, 8.931, 13.619], [1.202, 9.896, 6.059], [1.726, 8.403, 5.579], [6.024, 3.076, 12.287], [1.096, 9.805, 7.663], [4.09, 7.516, 8.743], [7.354, 10.024, 5.58], [7.389, 2.416, 12.756], [0.434, 2.506, 11.354], [10.44, 2.475, 9.853], [10.402, 6.494, 5.846], [4.625, 10.097, 24.316], [9.882, 10.092, 24.328], [5.772, 1.344, 24.75], [4.559, 0.742, 21.227], [9.344, 3.88, 18.209], [0.845, 3.092, 22.931], [9.791, 5.475, 20.274], [6.097, 6.596, 22.931], [5.768, 4.846, 24.745], [4.584, 7.297, 17.509], [4.621, 6.593, 24.315], [8.628, 3.092, 22.745], [6.086, 4.098, 19.727], [1.963, 1.344, 23.213], [7.564, 4.593, 20.985], [6.282, 6.261, 17.28], [6.337, 4.251, 17.603], [8.191, 6.699, 20.029], [0.848, 10.094, 22.933], [8.623, 6.595, 22.744], [4.841, 2.284, 19.77], [9.839, 1.812, 16.767], [7.767, 10.002, 18.867], [1.958, 8.342, 23.209], [2.861, 3.49, 20.266], [2.62, 6.36, 16.924], [6.43, 1.337, 17.069], [3.332, 1.348, 24.688], [0.9, 6.719, 20.471], [0.525, 8.338, 24.743], [8.114, 2.66, 17.125], [5.767, 8.344, 24.746], [4.006, 5.499, 15.61], [9.55, 1.167, 20.502], [8.586, 1.344, 24.706], [6.366, 0.816, 18.978], [4.622, 3.093, 24.318], [1.878, 5.024, 21.125], [3.37, 6.59, 22.726], [2.641, 1.436, 21.034], [1.959, 4.842, 23.211], [3.376, 10.105, 22.728], [1.79, 7.872, 16.059], [6.103, 10.097, 22.936], [9.308, 3.24, 20.248], [8.133, 6.917, 17.965], [3.328, 4.845, 24.684], [9.88, 3.089, 24.328], [0.843, 6.591, 22.928], [0.775, 2.997, 19.688], [8.582, 8.344, 24.701], [7.213, 4.844, 23.227], [0.524, 4.841, 24.745], [4.448, 4.686, 20.581], [3.375, 3.092, 22.727], [6.695, 6.558, 15.368], [3.328, 8.346, 24.678], [1.873, 6.835, 18.799], [8.606, 9.878, 20.636], [7.273, 8.297, 21.096], [9.877, 6.59, 24.327], [6.323, 6.11, 19.414], [8.582, 4.843, 24.701], [8.632, 10.102, 22.745], [0.849, 3.287, 17.654], [0.529, 1.341, 24.748], [6.716, 0.932, 21.092], [7.217, 1.345, 23.23], [7.555, 2.508, 19.214], [6.102, 3.094, 22.937], [7.212, 8.345, 23.228], [1.897, 8.334, 21.152], [1.97, 1.646, 17.263], [9.764, 8.238, 20.168], [5.178, 9.365, 15.475], [0.995, 10.594, 15.4], [9.832, 8.049, 11.631], [3.294, 1.295, 11.917], [7.863, 9.454, 12.127], [2.769, 4.062, 18.367], [9.149, 0.928, 13.779], [4.224, 2.925, 16.483], [4.38, 7.435, 20.378], [9.63, 6.692, 15.785], [4.69, 10.157, 19.674], [1.114, 4.948, 16.494], [5.128, 5.919, 13.821], [1.337, 10.422, 19.367], [1.329, 7.425, 11.544]]}, "notes_on_the_results": {"known_limit": "Where our DFT code holds a lanthanide's 4f shell in the core, it uses pslibrary's PAW files with an added f projector. That projector was set by agreement with VASP, so a repeat in VASP isn't wholly independent. "}, "run_times": ["melt and quench of 2 cells with the learned potential PET-MAD, 64 runs (161 atoms): 2,037 to 5,938 s each on 4 vCPUs (AMD EPYC, Intel Xeon).", "r²SCAN relaxation in our DFT code, 127 runs (161 atoms): 320 to 2,757 s each on 16 vCPUs (AMD EPYC, Intel Xeon).", "HSE06 single point in our DFT code, 4 runs (161 atoms): 553 to 1,303 s each on 16 vCPUs (AMD EPYC, Intel Xeon)."]}